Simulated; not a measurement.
{"formula": "Y2ScAg", "space_group": "P4mm", "property": "Bader charges", "method": {"name": "r²SCAN, with Bader's analysis of the density", "program": "our DFT code", "known_error": "In our tests on over 100 crystals, our DFT code's and VASP's mean charges of an element differed by 0.01 e in the median, and by about 0.3 e at most, in perchlorates, where our DFT code's match a calculation with all the electrons."}, "notes": ["Sites are numbered by element in the order of the structure's list, and are given only where an element's atoms differ by 0.05 e or more.", "A Bader charge is not an oxidation state: in a salt it's usually smaller, and in an alloy it also counts how the atoms share the space.", "Our own script averages the atoms' charges, and gives any maximum of the density on a bond between two like atoms of a non-metal or metalloid to those atoms.", "Electrons between the atoms, as in an electride, count as an atom's unless the density has a maximum there.", "The remaining notes are on the crystal's structure and ground state.", "r²SCAN can give a metal moments that are too large, or that the real one lacks, and can choose the wrong order."], "caution": "The crystal's structure or ground state is in some doubt; see the notes after the results.", "values": {"mean_charges_e": {"Y": 0.57, "Sc": 0.73, "Ag": -1.76}, "charges_of_unlike_sites_e": {"Y1": 0.7, "Y2": 0.45}, "mean_basin_volumes_Å3": {"Y": 26.8, "Sc": 19.9, "Ag": 31.7}, "electrons_outside_the_atoms_per_formula_unit": null}, "structure": {"cell": {"a": 3.53, "c": 8.532}, "sites": [["Y", "1a", 0, 0, 0], ["Y", "1b", 0.5, 0.5, 0.3097], ["Sc", "1a", 0, 0, 0.5877], ["Ag", "1b", 0.5, 0.5, 0.7681]], "relaxed_in": "r²SCAN", "starting_structure": "a calculated one from the Alexandria database"}, "ground_state": {"method": "r²SCAN", "program": "our DFT code", "energy_above_hull_meV_per_atom": 70, "magnetic_order": "antiferromagnetic"}, "notes_on_the_results": {"notes": ["The density has maxima away from the nuclei, whose electrons belong to no atom.", "Some maxima of the density away from the nuclei are so faint that a small change of the density could remove them, so we give no value for the electrons outside the atoms. Summed over a formula unit's atoms, the charges equal the number of those electrons, so the mean charges share that doubt.", "The remaining notes are on the crystal's structure and ground state.", "In its magnetic order, a distortion strains the crystal by up to 0.3%, which is averaged out in the structure that is given."]}, "run_times": {"this_property": ["Our DFT code, r²SCAN single point with Bader charges (8 atoms, 980 k-points, spin-polarised): 3.0 min on 16 vCPUs (Intel Xeon)."]}}